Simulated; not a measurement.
{"formula": "LaAsO4", "space_group": "I4_1/a", "property": "surface energy and band edges", "of": {"face": "(0 0 1)", "termination": "2 O, with LaAs at 0.91 Å beneath it as cut"}, "method": {"name": "r²SCAN on a slab, with HSE06 for the band edges that are marked so", "program": "dft", "known_error": "In our tests on ten faces, ionisation energies were on average 0.4 eV off in HSE06 and 0.8 in r²SCAN, and up to 1.1 and 1.7 too low (MgO), and seven faces' affinities 0.3 and 0.4 eV off on average, and up to 0.9 and 1.2; the surface energy is untested."}, "notes": ["The band edges are the crystal's own, and leave out the face's states in the gap.", "The cut breaks 14.9 La–O (2.54 Å) bonds per nm², for the two new faces together.", "The slab is bare and stoichiometric. A learned potential (PET-OMat) chose its cut and starting positions, from which r²SCAN relaxed it, with its middle held. A reconstruction may have been missed.", "The remaining notes are on the crystal's structure and ground state.", "A real form can lie above another if it is made at high pressure or temperature. DFT can also misrank two forms, as r²SCAN puts rutile above anatase, and hcp Co above bcc.", "The gap in r²SCAN is typically 20 to 30% too narrow, by our tests."], "caution": "The crystal's structure or ground state is in some doubt; see the notes after the results.", "values": {"surface_energy_J_per_m2": 0.78, "ionisation_energy_eV": 7.45, "electron_affinity_eV": 2.5, "ionisation_energy_hse06_eV": 8.27, "electron_affinity_hse06_eV": 1.99, "gap_at_face_eV": 4.69, "filled_surface_states_above_valence_top_eV": 0.25, "tensile_surface_stress_averaged_over_directions_N_per_m": 1.7, "outer_atoms_move_out_from_slab_middle_A": {"O": -0.05}}, "structure": {"origin_choice": 2, "cell": {"a": 5.189, "c": 11.881}, "sites": [["La", "4a", 0, 0.25, 0.125], ["As", "4b", 0, 0.25, 0.625], ["O", "16f", 0.129, 0.0061, 0.7014]], "relaxed_in": "r²SCAN", "starting_structure": "a calculated one from the Materials Project", "slab": {"atoms": 36, "thickness_A": 17.8, "surface_cell": {"a": 5.19, "b": 5.19, "gamma": 90.0}}}, "ground_state": {"method": "r²SCAN", "program": "dft", "energy_above_hull_meV_per_atom": 8, "magnetic_order": "none"}, "notes_on_the_results": {"notes": ["The remaining notes are on the crystal's structure and ground state.", "The crystal lies 8 meV per atom above another structure of this formula, one from the Materials Project in space group P2_1/c."]}, "run_times": {"this_property": ["The learned potential PET-OMat, first guess at the structure, which DFT may not use (12 atoms): 12 s on 4 vCPUs (Intel Xeon).", "The learned potential PET-OMat, screening and relaxations of candidate slabs, 3 runs (at most 128 atoms): from 88 s (1 face) to 9.1 min (13 faces) on 16 vCPUs (Intel Xeon), summing to 13 min.", "r²SCAN relaxation in a fixed cell, 6 runs (cell with vacuum): from 15 s (24 atoms, 16 k-points, 5 steps) to 47 s (72 atoms, 9 k-points, 7 steps) on 16 vCPUs (AMD EPYC), summing to 2.8 min.", "r²SCAN single point, 6 runs: from 9 s (12 atoms, 80 k-points) to 25 s (36 atoms, 6 k-points, cell with vacuum) on 4 vCPUs (AMD EPYC), summing to 91 s.", "r²SCAN single point, 6 runs (cell with vacuum): from 13 s (48 atoms, 9 k-points) to 34 s (36 atoms, 12 k-points) on 16 vCPUs, summing to 2.0 min.", "r²SCAN single point with band energies, 3 runs (cell with vacuum): from 41 s (36 atoms, 16 k-points, bands at 38 k-points) to 2.0 min (60 atoms, 12 k-points, bands at 29 k-points) on 16 vCPUs, summing to 3.6 min.", "r²SCAN single point with band energies, 2 runs (12 atoms, bands at 1 k-point): 7 s (32 k-points) and 9 s (4×4×4 k-mesh) on 4 vCPUs (AMD EPYC).", "HSE06 single point with band energies (12 atoms, 32 k-points, bands at 4 k-points): 9 s on 16 vCPUs (AMD EPYC).", "HSE06 single point, 3 runs (cell with vacuum): from 3.1 min (24 atoms, 9 k-points) to 22 min (48 atoms, 4 k-points) on 16 vCPUs (AMD EPYC), summing to 31 min.", "Together these used 14 vCPU-hours.", "These runs were for 3 cuts of its faces together."]}}